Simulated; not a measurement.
{"formula": "Tl2ScPaTe4", "space_group": "P2/m", "property": "Bader charges", "method": {"name": "r²SCAN+rVV10, with Bader's analysis of the density", "program": "our DFT code", "known_error": "In our tests on over 100 crystals, our DFT code's and VASP's mean charges of an element differed by 0.01 e in the median, and by about 0.3 e at most, in perchlorates, where our DFT code's match a calculation with all the electrons."}, "notes": ["A Bader charge is not an oxidation state: in a salt it's usually smaller, and in an alloy it also counts how the atoms share the space.", "Our own script averages the atoms' charges, and gives any maximum of the density on a bond between two like atoms of a non-metal or metalloid to those atoms.", "Electrons between the atoms, as in an electride, count as an atom's unless the density has a maximum there.", "The values leave out spin–orbit coupling.", "The remaining notes are on the crystal's structure and ground state.", "Few compounds of Pa have been made, so a missing competing phase is likelier than usual.", "A partly filled 5f shell has several states in r²SCAN, and a calculation can end in one that is up to 0.1 eV per atom above the lowest, with another gap and another ranking of the magnetic orders. In our tests, r²SCAN's volumes for metals with moments on uranium, plutonium or americium ran from 6% too small to 15% too large.", "The ground state's moments on protactinium are the spins alone, without the orbital moments that spin–orbit coupling brings. The real moments on protactinium, and their order, may be quite different, and in many such metals they vanish.", "DFT can miss strong correlation in the 5f bands of protactinium, so the real states at the Fermi level may be quite different.", "r²SCAN+rVV10 can give a metal moments that are too large, or that the real one lacks, and can choose the wrong order."], "caution": "The crystal's structure or ground state is in some doubt; see the notes after the results.", "values": {"mean_charges_e": {"Tl": 0.48, "Sc": 1.64, "Pa": 1.72, "Te": -1.08}, "mean_basin_volumes_Å3": {"Tl": 31.5, "Sc": 12.6, "Pa": 24.1, "Te": 40.7}}, "structure": {"cell": {"a": 7.498, "b": 4.241, "c": 8.586, "beta": 106.02}, "sites": [["Tl", "1a", 0, 0, 0], ["Tl", "1e", 0.5, 0.5, 0], ["Sc", "1f", 0, 0.5, 0.5], ["Pa", "1g", 0.5, 0, 0.5], ["Te", "2m", 0.2233, 0, 0.7085], ["Te", "2n", 0.2475, 0.5, 0.2807]], "relaxed_in": "r²SCAN+rVV10", "starting_structure": "a calculated one from the Alexandria database"}, "ground_state": {"method": "r²SCAN+rVV10", "program": "our DFT code", "energy_above_hull_meV_per_atom": 37, "magnetic_order": "ferromagnetic", "kind_of_order_is_decided_in_this_method": false}, "notes_on_the_results": {"notes": ["The remaining notes are on the crystal's structure and ground state.", "The magnetic order is undecided, since the lowest states are too close to rank with confidence.", "Spin–orbit coupling takes the ground state's density of states at the Fermi level from 0.33 to 0.45 per eV per atom."]}, "run_times": {"this_property": ["Our DFT code, r²SCAN+rVV10 single point with Bader charges (8 atoms, 360 k-points, spin-polarised): 37 s on 16 vCPUs (AMD EPYC)."]}}